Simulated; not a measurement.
{"formula": "Y3P2S", "space_group": "P-3m1", "property": "optical response and colour of a metal", "method": {"name": "r²SCAN", "program": "dft", "known_error": "In our tests on 21 metals, its reflectance near 633 nm missed the measured one by 4 percentage points in the median, but by 19 to 28 in copper, TiN and AuAl₂, and in an earlier test by 38 in VN."}, "notes": ["The spectrum is that of independent particles, without local fields or spin–orbit coupling. The free electrons' damping isn't calculated, but taken as 0.1 eV. The transitions between bands are smeared by 0.1 eV, and their lifetimes, which would smooth peaks and dips, are left out.", "A reflectance is a flat surface's at normal incidence, and the colour is that of its mirror reflection in daylight. They and ε are means over polarisations. The film is free-standing and has that mean ε, and the sunlight is AM1.5G. The sphere is far smaller than the wavelength, and a value for a range is a mean over photon energy.", "The lowest plasmon is taken as the first energy at which ε₁ rises through zero with an ε₂ under 2, or under 5 if that zero is sharp. The strongest peak of energy loss can lie far higher."], "values": {"unscreened_plasma_energy_of_free_electrons_eV": 4.14, "least_unscreened_plasma_energy_over_polarisations_eV": 3.48, "polarisation_of_plasmon_and_onset": "across c", "lowest_plasmon_eV": 1.49, "interband_onset_eV": null, "width_of_clear_window_above_plasmon_eV": 0.43, "reflectance_percent": {"450 nm": 29, "550 nm": 25, "633 nm": 19, "650 nm": 17}, "permittivity_at_633_nm": {"ε1": 6.3, "ε2": 1.4}, "interband_ε2": {"0.5 eV": 22, "0.75 eV": 3.9, "1 eV": 1.3, "1.25 eV": 0.59, "1.5 eV": 0.34, "2 eV": 1.6, "3 eV": 7.1, "5 eV": 8.2}, "colour_CIELAB": {"L*": 56, "a*": -2, "b*": -7, "C*": 7}, "sunlight_absorbed_by_an_opaque_piece_percent": 57, "daylight_through_a_10_nm_film_percent": 65, "width_of_hyperbolic_range_eV": 0.0, "absorption_of_a_small_sphere_in_water_um2_per_um3": {"400 to 700 nm": 7.5, "700 to 1350 nm": 22}, "mean_interband_ε2_from_800_to_2500_nm": 3.3}, "structure": {"cell": {"a": 3.986, "c": 9.759}, "sites": [["Y", "1a", 0, 0, 0], ["Y", "2d", "1/3", "2/3", 0.3256], ["P", "2d", "1/3", "2/3", 0.8307], ["S", "1b", 0, 0, 0.5]], "relaxed_in": "r²SCAN", "starting_structure": "a calculated one from the Open Quantum Materials Database"}, "ground_state": {"method": "r²SCAN", "program": "dft", "energy_above_hull_meV_per_atom": 11, "magnetic_order": "none"}, "notes_on_the_results": {"notes": ["The free electrons' plasma energy is 4.14 eV (4.4 across c and 3.5 along c). The plasmon is given for light polarised across c, where the crystal conducts best. With the transitions between bands, the lowest plasmon lies at 1.49 eV, where that polarisation's ε₁ rises through zero and ε₂, with the free electrons' part, is 0.79. By axis, the lowest plasmons are: 1.49 eV across c and 1.55 eV along c.", "Up to 8 eV, the mean ε₂ of the transitions between bands has a local peak of 8.2 at 5.0 eV. For light polarised across c, the ε₂ of the transitions between bands is already over 1 at 0.3 eV, the lowest energy that is looked at, so no onset is given. But it falls under 1 higher up. Counting only energies below 5 eV, it stays there longest from 0.83 eV, and that stretch ends at 1.92 eV. It stays under 1 from the plasmon up to 1.92 eV, which is a clear window of 0.43 eV.", "At 633 nm, depending on the polarisation, it reflects 21% across c and 16% along c, a contrast of 4 points by the unrounded values.", "Between 0.5 and 5 eV, a small sphere of it in water absorbs with its most prominent peak at 1.31 eV, where its cross-section for each volume is 100 μm² per μm³ and ε is −3.2 + 1.1i for the polarisation that absorbs most. The sphere's plasmon needs ε₁ near −3.5 and a small ε₂.", "From 6.87 eV to 7.00 eV, ε₁ is negative for one polarisation and positive for another, and that is the widest of several such stretches. But to count as hyperbolic it has to be larger in size than ε₂ in both, and no such range is 0.05 eV wide. Within that stretch it comes nearest at 6.94 eV, where ε is −0.19 + 7.4i across c and 0.18 + 7.3i along c.", "The remaining notes are on the crystal's structure and ground state.", "The crystal lies 11 meV per atom above another structure of this formula, one from OQMD in space group Immm."]}, "run_times": {"this_property": ["r²SCAN single point with independent-particle optics (6 atoms, 605 k-points, 80 bands, k·p interpolation between the k-points): 46 s on 4 vCPUs (AMD EPYC)."]}}